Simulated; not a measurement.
{"formula": "SrMg3SnN4", "space_group": "Cm", "property": "dielectric response", "method": {"name": "r²SCAN perturbation theory, at 0 K", "program": "dft", "known_error": "In our tests against measurements, in r²SCAN, electronic permittivities of main-group and closed-shell compounds were typically 4% too high (65 crystals), and static ones under 20 were 4% off (85, mostly measured at room temperature)."}, "notes": ["In our tests on crystals that have gaps under 1.5 eV and no Pb or Bi, the electronic permittivity was up to 40% off.", "The indices and the reflectance, at normal incidence, hold well below the gap and above the vibrations, and the polarisability is by Clausius and Mossotti's relation. A single permittivity is a mean over directions, and the single index and the reflectance follow from the mean electronic permittivity. The principal indices are listed lowest first, and the birefringence is their spread.", "Tensors have x along a and y in the plane of a and b, and a Born tensor is that of the atom at its site's listed position, with a row for each direction of the field. An element's sites are numbered in the structure's order.", "The listed frequencies are harmonic, at Γ and transverse, with each degenerate set given once. Stability away from Γ wasn't calculated.", "The static permittivity is for a cell that keeps its shape, so it leaves out any part from a piezoelectric strain.", "The values leave out spin–orbit coupling.", "The remaining notes are on the crystal's structure and ground state.", "The gap in r²SCAN is typically 20 to 30% too narrow, by our tests."], "caution": "Some of these results are doubtful; see the notes after them.", "values": {"static_permittivity": 18.0, "electronic_permittivity": 5.68, "ionic_permittivity": 12.3, "refractive_index": 2.38, "principal_refractive_indices": [2.376, 2.377, 2.396], "birefringence": 0.021, "reflectance_below_the_gap": 0.167, "electronic_polarisability_Å3_per_formula_unit": 18.5, "static_permittivity_tensor": [[16.3, 0, -0.8], [0, 21.6, 0], [-0.8, 0, 16.0]], "electronic_permittivity_tensor": [[5.66, 0, 0.03], [0, 5.65, 0], [0.03, 0, 5.73]], "born_charges_e": [{"site": "Sr", "mean": 2.68, "tensor": [[2.59, 0, -0.12], [0, 2.62, 0], [-0.12, 0, 2.84]]}, {"site": "Mg1", "mean": 1.76, "tensor": [[1.57, 0, 0.26], [0, 1.59, 0], [-0.08, 0, 2.14]]}, {"site": "Mg2", "mean": 1.68, "tensor": [[1.81, 0, 0.24], [0, 1.63, 0], [0.27, 0, 1.6]]}, {"site": "Mg3", "mean": 1.76, "tensor": [[1.94, 0, -0.29], [0, 1.63, 0], [0.25, 0, 1.72]]}, {"site": "Sn", "mean": 3.01, "tensor": [[3.06, 0, -0.06], [0, 3.6, 0], [-0.05, 0, 2.37]]}, {"site": "N1", "mean": -2.82, "tensor": [[-2.34, 0, 0.1], [0, -3.56, 0], [0.13, 0, -2.56]]}, {"site": "N2", "mean": -2.63, "tensor": [[-2.75, 0, -0.44], [0, -2.33, 0], [-0.36, 0, -2.8]]}, {"site": "N3", "mean": -2.77, "tensor": [[-2.74, 0, -0.14], [0, -2.75, 0], [-0.15, 0, -2.84]]}, {"site": "N4", "mean": -2.68, "tensor": [[-3.14, 0, 0.44], [0, -2.43, 0], [0.11, 0, -2.47]]}], "infrared_active_frequencies_cm-1": [64, 106, 115, 150, 159, 232, 237, 243, 266, 274, 319, 351, 419, 425, 455, 458, 464, 483, 502, 517, 551, 608, 663, 714], "permittivity_that_each_adds": [3.55, 1.07, 1.52, 0.5, 0.36, 0.19, 0.03, 1.18, 0.22, 0.0, 0.59, 0.01, 0.14, 0.1, 0.21, 0.31, 0.34, 0.49, 0.14, 0.43, 0.27, 0.42, 0.17, 0.04], "other_optical_frequencies_cm-1": [], "highest_polar_longitudinal_frequency_cm-1": 732}, "structure": {"cell": {"a": 12.083, "b": 3.453, "c": 8.53, "beta": 134.4}, "sites": [["Sr", "2a", 0, 0, 0], ["Mg", "2a", 0.176, 0, 0.8396], ["Mg", "2a", 0.3687, 0, 0.5541], ["Mg", "2a", 0.8035, 0, 0.1846], ["Sn", "2a", 0.6291, 0, 0.458], ["N", "2a", 0.2334, 0, 0.6591], ["N", "2a", 0.3999, 0, 0.1829], ["N", "2a", 0.5886, 0, 0.8559], ["N", "2a", 0.7475, 0, 0.3628]], "relaxed_in": "r²SCAN", "starting_structure": "a calculated one, made by putting other elements into a structure from the Materials Project or the Crystallography Open Database and relaxing it with the learned potential PET-OMat"}, "ground_state": {"method": "r²SCAN", "program": "dft", "energy_above_hull_meV_per_atom": 34, "magnetic_order": "none"}, "notes_on_the_results": {"notes": ["The k-mesh may be coarse for the vibrations. It wasn't refined further, since a small error in their forces would change the static permittivity by under 4%.", "The least direct gap is only 1.42 eV in r²SCAN, whose gaps are usually too narrow, so the electronic permittivity and the figures that grow with it may be too large. In our tests r²SCAN's ε∞ was 7% above measurement in GaAs, but 29% in Cu₂O, whose band edge has d states.", "Of the 12.3 that the ions add to the mean permittivity, 3.55 comes from the vibration at 64 cm⁻¹ (kinetic energy 73% Sr and 16% Sn), 1.52 from that at 115 cm⁻¹ (57% Sr, 15% N, 15% Sn and 12% Mg) and 1.18 from that at 243 cm⁻¹ (48% Mg, 35% N and 12% Sn). The polar vibrations' mean frequency, weighted by what each adds and taken over inverse squares, is 103 cm⁻¹.", "The lowest optical vibration's kinetic energy is 73% Sr and 16% Sn, and the highest one's 95% N.", "The remaining notes are on the crystal's structure and ground state.", "The crystal lies 34 meV per atom above another structure of this formula, one built by analogy with a form of SrMg₃SiN₄, in space group I4_1/a."]}, "run_times": {"this_property": ["r²SCAN DFPT Γ-point phonons, permittivity and Born charges with their ground state (9 atoms, 180 k-points, 810-point k-mesh for the density and further k-points of its own for the field's response): 2.1 min on 16 vCPUs (Intel Xeon)."]}}